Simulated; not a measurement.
{"formula": "Cs2CdGe3Se8", "space_group": "P2_12_12_1", "property": "the band gap as a Kohn–Sham gap plus an explicit derivative discontinuity", "method": {"name": "the GLLB-SC potential, starting from the crystal as relaxed in r²SCAN+rVV10", "program": "GPAW 26.7.0", "run_in": "GLLB-SC", "in_general": "Kuisma and colleagues' potential (2010) models exact exchange, and jumps when an electron is added. It runs self-consistently on the ground state's structure, in any antiferromagnetic order, without spin–orbit coupling. Against measured gaps (Tran and Blaha's list, 2017), at measured cells, ours err by 0.35 eV without bias for 29 common s–p semiconductors. They average 0.8 eV too high for 19 wide-gap insulators, and 0.9 too low for four copper(I) compounds. GPAW gives the levels and the discontinuity, and our own scripts find the band edges. Any check in JDFTx uses pseudopotentials from an atomic solver of our own, since it can't read GPAW's files."}, "values": {"band_gap_in_GLLB-SC_in_eV": 2.76, "excess_of_the_least_direct_gap_over_the_band_gap_in_GLLB-SC_in_eV": 0.03}, "structure": {"cell": {"a": 7.716, "b": 12.597, "c": 17.847}, "sites": [["Cs", "4a", 0.2307, 0.1874, 0.3472], ["Cs", "4a", 0.2446, 0.1187, 0.9492], ["Cd", "4a", 0.0176, 0.0014, 0.6534], ["Ge", "4a", 0.0178, 0.5272, 0.3452], ["Ge", "4a", 0.2368, 0.5532, 0.675], ["Ge", "4a", 0.2412, 0.5633, 0.0167], ["Se", "4a", 0.0049, 0.9121, 0.2635], ["Se", "4a", 0.0005, 0.401, 0.4477], ["Se", "4a", 0.0065, 0.1279, 0.7717], ["Se", "4a", 0.0138, 0.1275, 0.5341], ["Se", "4a", 0.2177, 0.3687, 0.6408], ["Se", "4a", 0.2246, 0.1361, 0.1509], ["Se", "4a", 0.2317, 0.3785, 0.0496], ["Se", "4a", 0.2409, 0.365, 0.8414]], "relaxed_in": "r²SCAN+rVV10", "starting_structure": "a measured one from the Crystallography Open Database"}, "notes_on_the_results": {"notes": ["Band gap in GLLB-SC, by GPAW, on the structure that r²SCAN+rVV10 gave: 2.76 eV, indirect, from a point near k = (0, 0.33, 0) to Γ. At their nearest, the two edges' k-points lie 0.17 Å⁻¹ apart. The least direct gap is 2.79 eV, at a point near k = (0, 0.22, 0). Here k is in the reciprocal axes of the conventional cell.", "The Kohn–Sham levels lie 1.94 eV apart, and the derivative discontinuity raises the empty ones by 0.83 eV.", "Band gap in r²SCAN+rVV10 itself, by our DFT code in the ground state: 1.83 eV, indirect, from a point near k = (0, 0.31, 0) to Γ."]}, "run_times": {"this_calculation": ["GPAW, GLLB-SC ground state and band-edge search (56 atoms, 8 k-points): 3.2 h on 32 vCPUs (AMD EPYC)."]}}